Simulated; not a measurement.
{"formula": "Ca3Ce2ZrN6", "space_group": "C2/m", "property": "lattice thermal conductivity", "of": {"temperature_K": 300}, "method": {"name": "the phonons' Boltzmann equation with three-phonon, four-phonon and isotope scattering, and wave-like tunnelling between branches, on forces from r²SCAN", "program": "The DFT code, phono3py 4.13 and FourPhonon 1.3, with our own scripts for the force constants", "known_error": "In our test of r²SCAN near 300 K on 44 crystals that are bonded in three dimensions, it lay typically 13% above single crystals' measured values and 50% above polycrystals', and one in ten was off by a factor of 2."}, "notes": ["The crystal is taken as perfectly ordered, and any mixing of its elements on one kind of site, as in a solid solution, would usually lower the conductivity, and greatly if their masses differ widely.", "The conductivity is a mean over directions, for the perfect lattice as it is at 0 K, whether or not that survives to this temperature.", "The force constants were fitted to the forces in 118 randomly displaced supercells, with Born charges found by perturbation theory with r²SCAN.", "The strongest bonds set the cubic forces' share, which says little of a loosely held atom.", "The carriers' medians are weighted by the heat that each mode carries, and that of the free path needn't be the product of the other two. These medians follow whichever modes still carry the heat, so more scattering can raise them.", "Branches are counted from the lowest at each wavevector.", "The phonons' mesh has 810 wavevectors, and a listed mode's share of the heat is that of all its equivalent wavevectors together. The modes nearest Γ also stand for the longer waves that the mesh misses, so their shares, and those of the lowest frequencies, depend on the mesh.", "Tunnelling between branches is in the conductivity, and is left out of the shares of the heat and of the medians.", "Wavevectors q are in the reciprocal axes of the conventional cell.", "The remaining notes are on the crystal's structure and ground state.", "The gap in r²SCAN is typically 20 to 30% too narrow, by our tests."], "values": {"conductivity_W_per_m_K": 6.2, "conductivity_by_axis_W_per_m_K": {"a": 7.0, "b": 6.4, "c": 5.5}, "principal_conductivities_W_per_m_K": [5.1, 6.4, 7.0], "isotopically_pure_conductivity_W_per_m_K": 6.2, "conductivity_in_100_nm_grains_W_per_m_K": 4.1, "conductivity_by_axis_within_one_100_nm_grain_W_per_m_K": {"a": 4.7, "b": 4.5, "c": 3.2}, "frequency_below_which_heat_is_carried_in_100_nm_grains_cm-1": {"50%": 92, "90%": 247}, "percent_of_heat_by_the_lowest_three_branches_in_100_nm_grains": 68, "lattice_thermal_diffusivity_mm2_per_s": 2.6, "isochoric_heat_capacity_MJ_per_m3_K": 2.36, "heat_carriers": {"median_free_path_nm": 43, "median_speed_km_per_s": 3.8, "median_lifetime_ps": 9.7, "percent_of_heat_capacity_that_carries_half_the_heat": 0.62}, "frequency_below_which_heat_is_carried_cm-1": {"50%": 70, "90%": 197}, "percent_of_heat_by_frequency_cm-1": {"0 to 50": 33, "50 to 100": 38, "100 to 150": 12, "150 to 200": 6, "200 to 250": 4, "250 to 300": 2, "over 300": 4}, "percent_of_heat_by_branch": {"1": 17, "2": 38, "3": 24, "4": 1, "5": 3, "6": 1, "7 to 36": 16}, "modes_that_carry_the_most_heat": [{"branch": 3, "at": "q = (0, 0, 1/9)", "equivalent_wavevectors": 2, "frequency_cm-1": 45, "speed_km_per_s": 6.7, "lifetime_ps": 43, "percent_of_heat": 3.5}, {"branch": 3, "at": "q = (1/9, 0, 0)", "equivalent_wavevectors": 2, "frequency_cm-1": 47, "speed_km_per_s": 7.2, "lifetime_ps": 33, "percent_of_heat": 3.1}, {"branch": 2, "at": "q = (0, 1/5, 1/9)", "equivalent_wavevectors": 4, "frequency_cm-1": 39, "speed_km_per_s": 4.2, "lifetime_ps": 55, "percent_of_heat": 3.0}, {"branch": 2, "at": "q = (1/9, 0, −1/9)", "equivalent_wavevectors": 2, "frequency_cm-1": 32, "speed_km_per_s": 4.2, "lifetime_ps": 91, "percent_of_heat": 3.0}, {"branch": 2, "at": "q = (0, 1/5, 0)", "equivalent_wavevectors": 2, "frequency_cm-1": 27, "speed_km_per_s": 4.1, "lifetime_ps": 90, "percent_of_heat": 2.9}, {"branch": 1, "at": "q = (1/9, 0, −1/9)", "equivalent_wavevectors": 2, "frequency_cm-1": 32, "speed_km_per_s": 4.1, "lifetime_ps": 92, "percent_of_heat": 2.9}, {"branch": 2, "at": "q = (1/9, 1/5, 0)", "equivalent_wavevectors": 4, "frequency_cm-1": 38, "speed_km_per_s": 4.1, "lifetime_ps": 48, "percent_of_heat": 2.5}, {"branch": 3, "at": "q = (0, 1/5, 0)", "equivalent_wavevectors": 2, "frequency_cm-1": 46, "speed_km_per_s": 7.1, "lifetime_ps": 24, "percent_of_heat": 2.3}], "heat_capacity_weighted_anharmonic_linewidth_percent_of_frequency": 3.4, "cubic_forces_at_classical_thermal_displacements_percent_of_harmonic": 12, "four_phonon_percent_of_heat_carrying_phonons_scattering": 7, "tunnelling_percent_of_conductivity": 8}, "structure": {"cell": {"a": 6.028, "b": 10.447, "c": 6.002, "beta": 109.53}, "sites": [["Ca", "2a", 0, 0, 0], ["Ca", "4g", 0, 0.337, 0], ["Ce", "4h", 0, 0.167, 0.5], ["Zr", "2d", 0, 0.5, 0.5], ["N", "4i", 0.2535, 0, 0.7178], ["N", "8j", 0.2325, 0.3406, 0.7197]], "relaxed_in": "r²SCAN", "starting_structure": "a calculated one from the Alexandria database"}, "ground_state": {"method": "r²SCAN", "program": "dft", "energy_above_hull_meV_per_atom": 9, "magnetic_order": "none"}, "notes_on_the_results": {"notes": ["The direction of the lowest principal value lies 6° from the normal to a and b.", "The conductivity would be 8% higher without four-phonon scattering, and unchanged in the relaxation-time approximation.", "Our own correction for the longest sound waves, which phono3py's mesh samples poorly, gives 14% of the conductivity.", "The grains' walls are taken to scatter every phonon. The conductivity in grains includes 0.52 W/(m K) of tunnelling, which was calculated again with the walls' scattering added to the modes' widths. The values by axis within one grain include tunnelling.", "Tunnelling isn't calculated again for the mean values without four-phonon scattering and with one isotope of each element, but is held at 0.52 W/(m K).", "By the fitted force constants, the lowest optical mode at Γ is 117 cm⁻¹, with 93% of its kinetic energy on Ce; and the lowest mode of the waves that double the cell, at q = (0, 0, 1/2), is 74 cm⁻¹, moving the atoms mostly along b, with 70% of its kinetic energy on Ce and 25% on Zr. A mode can be low because its atoms are heavy, so these shares needn't show which atom is held most loosely.", "A separate calculation of its harmonic spectrum, by frozen waves, found no imaginary mode at its own wavevectors."]}, "run_times": {"this_property": ["Drawing of randomly displaced supercells: 2 s on 4 vCPUs (AMD EPYC).", "r²SCAN single point, 104 runs: from 8 s (60 atoms, 6 k-points) to 62 s (36 atoms, 18 k-points) on 16 vCPUs, summing to 36 min.", "r²SCAN single point, 18 runs (36 atoms): from 24 s (9 k-points) to 40 s (12 k-points) on 4 vCPUs (Intel Xeon), summing to 10 min.", "r²SCAN DFPT permittivity and Born charges with their ground state (12 atoms, 100 k-points, 144-point k-mesh for the field's response in a reduced basis, 640-point k-mesh for the sum of the electric susceptibility): 4.0 min on 16 vCPUs (Intel Xeon).", "phono3py and FourPhonon, phonon Boltzmann transport with three-phonon scattering and randomly sampled four-phonon processes, after a fit of force constants to given forces (12 atoms, 810 three-phonon q-points): 9.2 min on 16 vCPUs (AMD EPYC).", "Together these used 14 vCPU-hours."]}}